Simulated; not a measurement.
{"formula": "KFeSiO4", "space_group": "P6_3", "property": "electric field gradients and quadrupole couplings", "method": {"name": "r²SCAN+U (U = 2.5 eV on Fe)", "program": "dft", "known_error": "In our tests on 74 crystals, none a known magnet or with a U, 83 quadrupole couplings lay typically 10% from the measured ones, but small ones can be far off, and in four salts with nearly degenerate d orbitals Fe's Mössbauer splittings were mostly 1.6 to 3 times too large."}, "notes": ["The gradients are for atoms at rest. Vzz is the tensor's principal value of largest size. A coupling is the size of eQVzz/h, for the isotope's tabulated quadrupole moment Q (Stone, IAEA, INDC(NDS)-0833, 2021). A site's number counts its element's sites in the structure's order.", "The gradients are those of the magnetic state, whose order, uneven filling of the orbitals or slight distortion can give a site a gradient or an asymmetry that the structure's symmetry forbids. Where it makes a site's atoms differ, the largest is given. An NQR line leaves out the hyperfine field of that order, which would split it.", "The remaining notes are on the crystal's structure and ground state.", "In our tests on oxides, the gap in r²SCAN with a U missed measured ones by 0.5 eV on average, and was about as often too wide as too narrow.", "r²SCAN+U can choose the wrong magnetic order, or give one to a crystal that really has none."], "structure": {"cell": {"a": 5.246, "c": 9.024}, "sites": [["K", "2a", 0, 0, 0], ["Fe", "2b", "1/3", "2/3", 0.1952], ["Si", "2b", "1/3", "2/3", 0.81], ["O", "2b", "1/3", "2/3", 0.9897], ["O", "6c", 0.0302, 0.6488, 0.7532]], "relaxed_in": "r²SCAN+U (U = 2.5 eV on Fe)", "starting_structure": "a calculated one from the Open Quantum Materials Database"}, "values": {"sites": {"K": {"Vzz_1e21_V_per_m2": -1.59, "asymmetry": 0.0, "Vzz_axis": "along c", "isotope": "39K", "quadrupole_coupling_size_MHz": 2.32, "highest_NQR_line_MHz": 1.16}, "Fe": {"Vzz_1e21_V_per_m2": 0.86, "asymmetry": 0.0}, "Si": {"Vzz_1e21_V_per_m2": 0.42, "asymmetry": 0.0}, "O1": {"Vzz_1e21_V_per_m2": 6.6, "asymmetry": 0.0, "isotope": "17O", "quadrupole_coupling_size_MHz": 4.09, "highest_NQR_line_MHz": 1.23}, "O2": {"Vzz_1e21_V_per_m2": 5.54, "asymmetry": 0.32, "isotope": "17O", "quadrupole_coupling_size_MHz": 3.43, "highest_NQR_line_MHz": 1.01}}}, "ground_state": {"method": "r²SCAN+U", "program": "dft", "energy_above_hull_meV_per_atom": 0, "magnetic_order": "antiferromagnetic"}, "run_times": {"this_property": ["r²SCAN+U single point with electric field gradients (14 atoms, 196 k-points, spin-polarised): 11 s on 16 vCPUs (AMD EPYC)."]}}